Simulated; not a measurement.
{"formula": "Ag2BiZnF8", "space_group": "P2/m", "property": "phonon spectrum", "method": {"name": "harmonic phonons by finite displacements in r²SCAN", "program": "Our DFT code for the forces and phonopy 4.13 for the interpolation, with our own scripts for the force constants and sums", "known_error": "In our tests of r²SCAN, 11 of 136 crystals with a measured structure had an imaginary mode, and in 7 crystals whose lowest mode was at 20i to 73i cm⁻¹, VASP's lay within 9 cm⁻¹ of it."}, "notes": ["The force constants are from frozen waves at 8 distinct wavevectors, on a superlattice that is at least 8 Å across.", "The zone's boundary is listed only where a wave doubles the cell.", "The dispersion's lines are in the reciprocal axes of the conventional cell, and run from Γ up to the wave that doubles the primitive cell. A point with * is interpolated, which is least sure for the lowest branches, and can make a real mode imaginary. On a superlattice under 10 Å across, a low mode with * can be off by half or more, as one was in our test of HfVGe. Without the LO–TO splitting, its longitudinal modes may be too low at ζ = 0, and any interpolated point is less sure.", "A negative frequency is an imaginary one.", "Wavevectors q are in the reciprocal axes of the conventional cell.", "The vibrations are calculated without spin–orbit coupling, which can shift them with such heavy atoms.", "The remaining notes are on the crystal's structure and ground state.", "r²SCAN can choose the wrong magnetic order, or give one to a crystal that really has none."], "caution": "Some of these results are doubtful; see the notes after them.", "values": {"has_imaginary_modes": true, "most_imaginary_frequency_cm-1": -77, "most_imaginary_at": "q = (1/2, 0, 1/2)", "highest_frequency_cm-1": 425, "optical_frequencies_at_gamma_cm-1": [-77, 50, 60, 77, 88, 95, 99, 99, 106, 113, 136, 136, 148, 162, 167, 201, 204, 221, 233, 234, 242, 247, 252, 284, 285, 286, 301, 319, 346, 349, 363, 411, 423], "frequencies_at_zone_boundary_cm-1": {"q = (1/2, 0, 1/2)": [-77, -50, 36, 48, 56, 57, 70, 94, 96, 103, 108, 119, 148, 148, 157, 162, 165, 178, 190, 199, 200, 201, 209, 239, 252, 268, 281, 288, 317, 326, 328, 336, 345, 361, 392, 425], "q = (0, 1/2, 0)": [-74, -12, 44, 48, 53, 74, 79, 83, 98, 108, 111, 112, 125, 132, 144, 159, 159, 174, 181, 207, 211, 226, 241, 246, 247, 267, 274, 279, 282, 326, 332, 345, 349, 365, 413, 423], "q = (1/2, 0, 0)": [-59, -55, 28, 57, 62, 64, 71, 77, 79, 90, 92, 108, 131, 138, 150, 153, 169, 172, 204, 206, 209, 222, 226, 231, 258, 262, 286, 297, 298, 309, 313, 349, 352, 368, 396, 423], "q = (1/2, 1/2, 0)": [-50, 25, 45, 47, 63, 65, 69, 73, 86, 107, 107, 120, 134, 144, 156, 160, 168, 176, 184, 186, 196, 212, 244, 247, 268, 270, 279, 282, 293, 307, 328, 335, 364, 375, 405, 418], "q = (0, 1/2, 1/2)": [-50, 56, 56, 64, 64, 72, 80, 82, 100, 105, 108, 122, 130, 136, 150, 151, 182, 191, 208, 212, 218, 224, 236, 237, 264, 270, 283, 285, 298, 305, 318, 334, 345, 367, 407, 416], "q = (1/2, 1/2, 1/2)": [-45, 32, 52, 65, 70, 88, 94, 98, 101, 106, 113, 116, 120, 138, 160, 164, 168, 174, 183, 183, 184, 223, 224, 251, 259, 266, 281, 288, 304, 311, 318, 331, 357, 372, 407, 417], "q = (0, 0, 1/2)": [-29, 32, 43, 54, 57, 65, 67, 76, 87, 93, 102, 114, 137, 141, 148, 165, 173, 186, 188, 202, 219, 224, 229, 236, 238, 261, 289, 294, 309, 320, 320, 328, 333, 371, 405, 419]}, "dispersion_cm-1": {"(ζ, 0, 0)": {"ζ = 0": [-77, 0, 0, 0, 50, 60, 77, 88, 95, 99, 99, 106, 113, 135, 136, 148, 162, 167, 201, 204, 221, 233, 234, 242, 247, 252, 284, 285, 286, 301, 319, 346, 349, 363, 411, 423], "ζ = 1/4*": [-65, 22, 29, 35, 46, 47, 75, 82, 82, 94, 95, 106, 123, 136, 142, 152, 164, 169, 202, 202, 219, 226, 227, 247, 253, 260, 286, 291, 297, 300, 316, 333, 349, 374, 405, 422], "ζ = 1/2": [-59, -55, 28, 57, 62, 64, 71, 77, 79, 90, 92, 108, 131, 138, 150, 153, 169, 172, 204, 206, 209, 222, 226, 231, 258, 262, 286, 297, 298, 309, 313, 349, 352, 368, 396, 423]}, "(0, ζ, 0)": {"ζ = 0": [-77, 0, 0, 0, 50, 60, 77, 88, 95, 99, 99, 106, 113, 135, 136, 148, 162, 167, 201, 204, 221, 233, 234, 242, 247, 252, 284, 285, 286, 301, 319, 346, 349, 363, 411, 423], "ζ = 1/4*": [-75, 13, 26, 47, 54, 57, 80, 90, 95, 102, 112, 113, 121, 127, 146, 154, 158, 175, 199, 204, 208, 221, 235, 240, 244, 261, 270, 287, 300, 307, 326, 345, 349, 364, 412, 424], "ζ = 1/2": [-74, -12, 44, 48, 53, 74, 79, 83, 98, 108, 111, 112, 125, 132, 144, 159, 159, 174, 181, 207, 211, 226, 241, 246, 247, 267, 274, 279, 282, 326, 332, 345, 349, 365, 413, 423]}, "(0, 0, ζ)": {"ζ = 0": [-77, 0, 0, 0, 50, 60, 77, 88, 95, 99, 99, 106, 113, 135, 136, 148, 162, 167, 201, 204, 221, 233, 234, 242, 247, 252, 284, 285, 286, 301, 319, 346, 349, 363, 411, 423], "ζ = 1/4*": [-47, 19, 27, 51, 53, 68, 72, 79, 90, 93, 99, 114, 118, 144, 150, 158, 163, 166, 201, 202, 221, 222, 231, 244, 245, 253, 286, 286, 301, 306, 324, 334, 340, 370, 408, 421], "ζ = 1/2": [-29, 32, 43, 54, 57, 65, 67, 76, 87, 93, 102, 114, 137, 141, 148, 165, 173, 186, 188, 202, 219, 224, 229, 236, 238, 261, 289, 294, 309, 320, 320, 328, 333, 371, 405, 419]}}, "density_of_states": {"bin_width_cm-1": 25, "percent_of_modes": [1, 5, 9, 9, 7, 6, 8, 6, 8, 7, 5, 7, 5, 6, 4, 0, 5], "percent_imaginary": 3.3}, "mean_frequency_cm-1": null, "zero_point_energy_meV_per_atom": null, "vibrational_entropy_J_per_K_mol_atoms": null, "isochoric_heat_capacity_J_per_K_mol_atoms": null}, "structure": {"cell": {"a": 4.47, "b": 7.002, "c": 5.442, "beta": 96.62}, "sites": [["Ag", "2i", 0, 0.2665, 0], ["Bi", "1g", 0.5, 0, 0.5], ["Zn", "1h", 0.5, 0.5, 0.5], ["F", "2m", 0.0495, 0, 0.2465], ["F", "2n", 0.1122, 0.5, 0.275], ["F", "4o", 0.4127, 0.2672, 0.7218]], "relaxed_in": "r²SCAN", "starting_structure": "a calculated one from the Alexandria database"}, "ground_state": {"method": "r²SCAN", "program": "our DFT code", "energy_above_hull_meV_per_atom": 78, "magnetic_order": "ferromagnetic", "kind_of_order_is_decided_in_this_method": false}, "notes_on_the_results": {"notes": ["With so small a gap the electrons are smeared by 0.15 eV, as a metal's are, which can put some of them across it.", "The band gap in r²SCAN is too small for Born charges, so the LO–TO splitting is left out near Γ, and the top of each band of modes may be too low. So may the highest frequency, and any gap between the bands may be too wide or not be real.", "There are imaginary modes at 8 of the 8 wavevectors that were calculated. The lowest calculated mode is 77i cm⁻¹ at q = (1/2, 0, 1/2). It has 98% of its kinetic energy on F. F moves furthest. So the crystal would distort at 0 K, unless zero-point motion prevents it. Heat can make such a structure stable, which harmonic phonons can't show.", "The sums over the modes don't count as values, since they need every mode to be real. With every imaginary mode, which is 3.3% of all, taken as a real one of the same size, the sums over the zone give a mean frequency of 194 cm⁻¹, a zero-point energy of 36.1 meV per atom, and at 298 K an entropy of 32.9 and a heat capacity of 22.8 J/(K·mol of atoms). The lowest gap in the spectrum runs from 375 to 392 cm⁻¹.", "The forces are those of its calculated ferromagnetic order at 0 K.", "The remaining notes are on the crystal's structure and ground state.", "The magnetic order is undecided, since the lowest states are too close to rank with confidence.", "The gap depends on the order: in r²SCAN and on the same k-points, another state, with opposed spins and no net moment, has a gap that is 0.10 eV wider.", "Without a U, the gap in r²SCAN of a compound with moments on an open d shell can be several times too narrow."]}, "run_times": {"this_property": ["Our DFT code, r²SCAN single point, 104 runs (spin-polarised): from 23 s (12 atoms, 384 k-points) to 2.2 min (24 atoms, 192 k-points) on 16 vCPUs (AMD EPYC), summing to 2.1 h.", "phonopy, phonon spectrum and thermal properties from given force constants (12 atoms): 2 s on 4 vCPUs (AMD EPYC).", "phonopy, phonon density of states from given force constants (12 atoms): 1 s on 4 vCPUs (AMD EPYC).", "phonopy, phonon dispersion from given force constants (12 atoms): 1 s on 4 vCPUs (AMD EPYC).", "Together these used 34 vCPU-hours."]}}